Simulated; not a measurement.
{"formula": "Co3O2F4", "space_group": "P-1", "property": "plasma frequency and Fermi velocity", "method": {"name": "r²SCAN+U (U = 2.3 eV on Co)", "program": "The DFT code and BoltzTraP2 26.3.1", "known_error": "In our tests on 28 metals, its plasma frequencies missed the measured ones by 13% in the median and were mostly too high, most of all in the magnets Fe and FeSn, at 1.7 and 2.6 times the measured."}, "notes": ["BoltzTraP2 interpolated the bands from 1542 irreducible k-points. The sums over the Fermi surface are at 300 K, without spin–orbit coupling. The plasma frequency is Drude's, unscreened. All electrons are taken to have one mean free path λ, which isn't calculated. Correlations that make electrons heavier are left out.", "These figures depend on the U, and this method can leave a real Mott insulator metallic.", "These are the figures of the magnetic order that is given, and can change much with that order.", "The remaining notes are on the crystal's structure and ground state.", "r²SCAN+U can choose the wrong magnetic order, or give one to a crystal that really has none."], "caution": "Some of these results are doubtful; see the notes after them.", "structure": {"cell": {"a": 5.522, "b": 5.534, "c": 7.185, "alpha": 72.49, "beta": 73.39, "gamma": 72.41}, "sites": [["Co", "1a", 0, 0, 0], ["Co", "1b", 0, 0, 0.5], ["Co", "2i", 0.3111, 0.3146, 0.1554], ["Co", "2i", 0.3055, 0.3704, 0.6774], ["O", "2i", 0.0286, 0.6661, 0.6608], ["O", "2i", 0.2387, 0.2264, 0.9674], ["F", "2i", 0.0954, 0.1161, 0.7003], ["F", "2i", 0.3074, 0.6899, 0.994], ["F", "2i", 0.3781, 0.9477, 0.3416], ["F", "2i", 0.4247, 0.4261, 0.3612]], "relaxed_in": "r²SCAN+U (U = 2.3 eV on Co)", "starting_structure": "a calculated one from the Materials Project"}, "values": {"plasma_frequency_eV": 0.19, "rms_fermi_velocity_1e5_m_per_s": 0.77, "resistivity_times_mean_free_path_1e-16_ohm_m2": null, "lowest_plasma_frequency_eV": 0.14, "highest_plasma_frequency_eV": 0.25, "resistivity_times_mean_free_path_along_best_axis_1e-16_ohm_m2": 674, "resistivity_times_mean_free_path_along_worst_axis_1e-16_ohm_m2": null, "spin_polarisation_of_current_percent": 100}, "ground_state": {"method": "r²SCAN+U", "program": "dft", "energy_above_hull_meV_per_atom": 95, "magnetic_order": "ferrimagnetic", "kind_of_order_is_decided_in_this_method": false}, "notes_on_the_results": {"notes": ["The plasma frequency is 0.25 eV at 5° from [01−1], 0.18 at 17° from [1−1−1] and 0.14 at 18° from a, with a root mean square of 0.19.", "The resistivity times λ is 674 × 10⁻¹⁶ Ω m² at 5° from [01−1], 1200 at 19° from [1−1−1] and 1800 at 19° from a, with a harmonic mean of 1000. A product of over 999 isn't given as a value, since it is only rough, and the k-mesh's noise can make it far too low.", "The mean plasma frequency is 0.19 eV for the majority spin and 0.00 eV for the minority spin, which add in squares. In these sums the two spins have 0.03 and 0.00 states per eV and atom. With one relaxation time, the current's spin polarisation is 100%, in favour of the majority spin.", "A plasma frequency under 0.2 eV may be mostly the k-mesh's noise.", "In this method it has few carriers, whose number rests on a slight overlap of the bands, so these figures are only rough.", "The remaining notes are on the crystal's structure and ground state.", "Another structure of this formula, one from the Materials Project in space group Pmn2_1, lies 17 meV per atom below the crystal.", "The crystal comes out as a metal with its U, which suits insulators: a U favours moments, and an order of charges or orbitals that would open a gap can be missed."]}, "run_times": {"this_property": ["r²SCAN+U single point with band energies, 7 runs (18 atoms, 480 k-points, spin-polarised): from 1.9 min (bands at 212 k-points) to 4.6 min (bands at 514 k-points) on 16 vCPUs (Intel Xeon), summing to 17 min.", "BoltzTraP2, band interpolation and Boltzmann transport, 3 runs (18 atoms, 3 bands): from 3 s (212 irreducible k-points) to 8 s (1,542 irreducible k-points) on 4 vCPUs (AMD EPYC), summing to 15 s.", "Together these used 4.5 vCPU-hours."]}}